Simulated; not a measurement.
{"material": "amorphous Sb₂₅Te₃₈Se₃₇", "nominal_atomic_percent": {"Sb": 25.0, "Se": 37.0, "Te": 38.0}, "how_its_cells_were_made": "A learned potential (a NEP) cooled 6 melts of about 100 atoms (starting temperature 1200 K) at 0.7 K/ps, under 0.3 GPa, and another, PET-MAD, annealed them. VASP, in r²SCAN+rVV10 without spin, then relaxed each glass's atoms and volume at 0 K. The melts were cooled under a load, which was chosen to bring six trial glasses near their measured densities. So fast a quench leaves more disorder than a real glass has, and the composition may really crystallise or unmix.", "cell": "Number 2 of 6. One cell's values scatter about the glass's.", "atoms_in_the_cell": {"Sb": 26, "Se": 38, "Te": 39}, "structure": {"method": "A learned potential's quench, last relaxed in r²SCAN+rVV10 by our DFT code.", "cubic_cell_side_angstrom": 15.049, "positions_angstrom": {"Sb": [[4.08, 14.99, 10.39], [13.41, 9.49, 3.39], [14.05, 10.86, 8.47], [7.62, 6.62, 1.41], [3.92, 5.66, 0.07], [14.8, 3.73, 9.86], [4.61, 12.3, 3.77], [0.69, 13.02, 2.54], [5.8, 3.28, 2.81], [4.95, 8.11, 3.58], [5.75, 11.32, 13.84], [6.31, 10.23, 6.75], [7.84, 9.72, 10.5], [2.08, 2.69, 1.8], [10.98, 2.52, 8.18], [11.53, 13.88, 10.21], [6.79, 14.02, 0.99], [12.16, 5.24, 12.04], [7.94, 3.61, 6.44], [11.69, 9.12, 11.11], [1.86, 9.97, 5.66], [9.86, 11.22, 2.65], [14.67, 7.23, 7.58], [12.72, 1.14, 12.77], [11.19, 8.4, 14.78], [4.72, 1.94, 13.83]], "Se": [[5.55, 8.15, 0.91], [13.22, 7.61, 12.69], [7.93, 11.8, 0.13], [6.91, 6.19, 3.87], [4.78, 3.34, 11.45], [3.05, 0.25, 12.71], [11.98, 5.24, 6.29], [8.27, 2.34, 2.93], [9.06, 4.17, 8.72], [5.95, 6.84, 12.75], [12.57, 8.82, 7.74], [2.45, 3.47, 14.32], [11.79, 1.47, 0.68], [1.07, 9.19, 8.57], [12.28, 11.12, 1.6], [9.49, 6.48, 13.85], [13.31, 0.83, 10.13], [14.45, 3.51, 1.62], [6.25, 4.3, 0.34], [1.87, 0.83, 9.06], [2.99, 5.07, 2.49], [10.4, 10.22, 13.1], [4.65, 1.16, 1.71], [9.51, 8.62, 1.9], [6.61, 10.06, 3.93], [9.69, 6.66, 11.5], [13.53, 11.03, 11.02], [9.73, 11.43, 9.9], [4.45, 12.06, 6.38], [2.47, 13.98, 4.1], [9.82, 1.87, 5.97], [14.53, 3.84, 12.41], [4.49, 12.99, 0.28], [5.84, 10.9, 9.47], [12.73, 5.36, 9.49], [9.69, 0.74, 9.86], [11.56, 13.8, 12.76], [0.98, 14.51, 0.27]], "Te": [[0.67, 7.52, 4.87], [10.21, 14.51, 0.92], [14.7, 9.25, 0.56], [4.5, 7.97, 6.75], [6.86, 4.82, 11.43], [6.54, 13.18, 11.75], [5.43, 0.87, 5.03], [3.61, 4.48, 5.86], [13.92, 0.11, 3.21], [2.77, 10.31, 2.9], [10.24, 2.41, 12.05], [11.31, 12.16, 6.53], [10.75, 3.72, 14.78], [6.12, 1.61, 7.62], [2.84, 12.4, 10.06], [8.81, 12.64, 7.56], [10.55, 14.08, 3.71], [6.34, 6.47, 8.44], [10.67, 9.89, 5.05], [9.87, 4.31, 2.61], [14.92, 2.94, 5.98], [7.98, 13.61, 4.69], [0.42, 13.99, 10.04], [0.23, 12.69, 13.7], [9.8, 5.99, 5.1], [2.8, 1.97, 5.08], [1.85, 6.99, 12.35], [8.59, 8.04, 8.29], [7.35, 0.18, 13.44], [13.09, 4.13, 4.16], [3.93, 3.74, 8.53], [2.21, 8.62, 14.8], [12.3, 6.6, 2.25], [1.87, 5.65, 9.48], [2.37, 11.26, 12.72], [13.91, 0.35, 5.94], [14.56, 6.0, 0.82], [4.16, 8.11, 11.41], [14.54, 11.57, 5.14]]}}, "density": {"method": "The volume that VASP's r²SCAN+rVV10 gave after the learned potential's quench.", "known_error": "It was about 4% under the measured density in 32 chalcogenide glasses and films.", "g_per_cm3": 5.43}, "thermal_conductivity": {"method": "Calculated by the harmonic theory of Allen and Feldman, in r²SCAN+rVV10 without spin, by our plane-wave PAW DFT code. That relaxed the cell's atoms again at its volume, to 0.003 eV/Å, and found its force constants by perturbation theory, at 300 eV and Γ. They were interpolated to 4×4×4 wavevectors. The long-ranged forces of the Born charges are left out in this cell, where the filled and empty levels at that k-point, which may be a defect's, lie within 0.5 eV, and the levels there are smeared by 0.05 eV. A mode's diffusivity sums its couplings to the others by the heat flux, and we gave that sum's delta function a Gaussian's standard deviation of 0.28 meV, which is four spacings of the lower half of the modes. The modes have Bose–Einstein statistics, and the structure is frozen at every temperature. Anharmonicity, the long free paths of sound waves, any electrons' heat and a film's interfaces are left out.", "known_error": "It usually reads low, and it failed its check on changes. For about 35 chalcogenide glasses and films at room temperature, it gave a median of about 0.75 of the measured value, and 0.6 to 1.15 for eight in ten. Most bulk selenides read about 0.7, as did Ge₂Sb₂Te₅, the best-measured film, while one laboratory's films and two Te-rich glasses mostly read high. It followed the changes among bulk Ge–Ga–Se glasses, but among like tellurides it did worse than assuming none. Other temperatures are unchecked, and many such glasses soften or crystallise below 600 K.", "at_300_k_w_per_m_k": 0.153, "along_x_y_and_z_at_300_k_w_per_m_k": [0.154, 0.137, 0.168], "by_temperature_w_per_m_k": {"100 K": 0.142, "150 K": 0.149, "200 K": 0.151, "250 K": 0.152, "300 K": 0.153, "400 K": 0.154, "500 K": 0.154, "600 K": 0.154}}, "run_times": ["r²SCAN+rVV10 relaxation, perturbation theory and Allen–Feldman sums in our DFT code (103 atoms): 3,453 s on 16 vCPUs (AMD EPYC)."]}